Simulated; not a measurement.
{"material": "amorphous Y₀.₉Al₀.₁O₁.₂₉N₀.₁₄ on 4H-SiC", "family": "amorphous insulators on GaN and silicon carbide", "design": {"channel": "4H-SiC", "host": "Y", "guest": "Al", "share": 0.1, "nitrogen": 0.1}, "what": "one periodic stack of amorphous Y₀.₉Al₀.₁O₁.₂₉N₀.₁₄ and 4H-SiC(0001), with two interfaces", "formula": "Al4Y35C120H24N7O60Si120", "method": "Quenched from the melt with the learned potential PET-MAD, and partly relaxed in r²SCAN with the channel's inner planes held. The barriers use this stack's line-up, HSE06 edges for the channel, and dielectric-dependent PBE0 edges for the vibrating glass. The channel is two mirrored halves, whose backs are capped with hydrogen and face each other across a gap.", "check_against_measurements": {"summary": "Barriers for holes were compared with 18 photoemission values from three groups, mostly of simple oxides on GaN. A change of insulator within one group's values was 0.63 eV off, against 1.03 eV for predicting no change, but among the metal oxides alone it was hardly better than predicting no change. Barriers for electrons failed the same check (1.6 eV off, no better than no change), and oxynitrides, the interface's own dipole and the other properties are unchecked.", "properties": {"barrier for holes": {"bar": "missed, with an error in a change of 0.63 eV, where 0.5 was allowed and predicting no change gives 1.03", "least_change_taken_as_resolved": "0.65 eV"}}, "failed": {"barrier for electrons": "an error in a change of 1.63 eV, against a bar of 0.50 and 1.60 for predicting no change"}}, "known_limit": "Against 12 measured cases on GaN and SiC, ten of this method's conduction edges were within about 0.8 eV, as often high as low. MgO's was about 3 eV too low, and that of an oxide of Al and Ti 1.5 eV too high. So a change in the barrier for electrons between insulators was no better than predicting none.", "caveats": ["By our own rule, a cell is partly crystallised if its cations' strongest Bragg peak is over half a perfect crystal's. Glassy ones have 0.15 to 0.4 of it, and some lie between.", "The hybrid's gaps of these glasses can miss those of real films by about 2 eV either way. Silica's is 9.9 eV against a measured 8.9 (Afanas'ev and Stesmans, 2000), and MgO's barriers on GaN are 2.3 eV for holes and 0.1 for electrons, against a measured 1.2 and 2.8 (Supardan and colleagues, 2019)."], "quench_ps": 13.8, "partly_crystallised": false, "strongest_bragg_peak_of_the_cations": 0.302, "barriers_ev": {"electrons": 0.126, "holes": 1.108}, "r2scan_gap_at_one_k_point_ev": 1.345, "largest_force_left_ev_angstrom": 0.196, "structure_from_learned_potential": {"lattice_angstrom": [[9.228, 5.328, 0.0], [-9.228, 5.328, 0.0], [0.0, 0.0, 45.544]], "sites_fractional": [["Si", 0.0085, 0.504, 0.6016], ["Si", 0.1666, 0.8395, 0.6033], ["Si", 0.9984, 0.0006, 0.6033], ["Si", 0.1677, 0.3354, 0.5983], ["Si", 0.3343, 0.6721, 0.6013], ["Si", 0.3361, 0.1699, 0.6029], ["Si", 0.4966, 0.5042, 0.6013], ["Si", 0.6682, 0.8381, 0.6032], ["Si", 0.5018, 0.0025, 0.6053], ["Si", 0.6671, 0.3366, 0.6029], ["Si", 0.8354, 0.6639, 0.6033], ["Si", 0.838, 0.1734, 0.6017], ["C", 0.1683, 0.6733, 0.5878], ["C", 0.3352, 0.0034, 0.589], ["C", 0.167, 0.166, 0.5885], ["C", 0.3329, 0.5044, 0.5867], ["C", 0.5022, 0.8368, 0.5884], ["C", 0.5007, 0.3372, 0.5883], ["C", 0.6687, 0.6689, 0.5891], ["C", 0.8352, 0.0037, 0.5883], ["C", 0.6673, 0.1697, 0.5889], ["C", 0.8369, 0.4999, 0.5886], ["C", 0.9985, 0.8343, 0.5887], ["C", 0.0026, 0.337, 0.5866], ["Si", 0.1669, 0.6684, 0.5466], ["Si", 0.3339, 0.0005, 0.5474], ["Si", 0.1664, 0.166, 0.5466], ["Si", 0.3332, 0.5008, 0.5458], ["Si", 0.5006, 0.8345, 0.5471], ["Si", 0.5003, 0.3336, 0.5468], ["Si", 0.6673, 0.6673, 0.5472], ["Si", 0.8333, 0.0002, 0.547], ["Si", 0.6661, 0.1668, 0.5473], ["Si", 0.8339, 0.4999, 0.547], ["Si", 0.9995, 0.8333, 0.5471], ["Si", 0.0002, 0.3339, 0.5458], ["C", 0.1667, 0.5, 0.5327], ["C", 0.3333, 0.8333, 0.5327], ["C", 0.1667, 1.0, 0.5327], ["C", 0.3333, 0.3333, 0.5327], ["C", 0.5, 0.6667, 0.5327], ["C", 0.5, 0.1667, 0.5327], ["C", 0.6667, 0.5, 0.5327], ["C", 0.8333, 0.8333, 0.5327], ["C", 0.6667, 1.0, 0.5327], ["C", 0.8333, 0.3333, 0.5327], ["C", 0.0, 0.6667, 0.5327], ["C", 0.0, 0.1667, 0.5327], ["Si", 0.1667, 0.5, 0.4911], ["Si", 0.3333, 0.8333, 0.4911], ["Si", 0.1667, 1.0, 0.4911], ["Si", 0.3333, 0.3333, 0.4911], ["Si", 0.5, 0.6667, 0.4911], ["Si", 0.5, 0.1667, 0.4911], ["Si", 0.6667, 0.5, 0.4911], ["Si", 0.8333, 0.8333, 0.4911], ["Si", 0.6667, 1.0, 0.4911], ["Si", 0.8333, 0.3333, 0.4911], ["Si", 0.0, 0.6667, 0.4911], ["Si", 0.0, 0.1667, 0.4911], ["C", 0.1667, 0.6667, 0.4773], ["C", 0.3333, 0.0, 0.4773], ["C", 0.1667, 0.1667, 0.4773], ["C", 0.3333, 0.5, 0.4773], ["C", 0.5, 0.8333, 0.4773], ["C", 0.5, 0.3333, 0.4773], ["C", 0.6667, 0.6667, 0.4773], ["C", 0.8333, 0.0, 0.4773], ["C", 0.6667, 0.1667, 0.4773], ["C", 0.8333, 0.5, 0.4773], ["C", 0.0, 0.8333, 0.4773], ["C", 0.0, 0.3333, 0.4773], ["Si", 0.1667, 0.6667, 0.4358], ["Si", 0.3333, 0.0, 0.4358], ["Si", 0.1667, 0.1667, 0.4358], ["Si", 0.3333, 0.5, 0.4358], ["Si", 0.5, 0.8333, 0.4358], ["Si", 0.5, 0.3333, 0.4358], ["Si", 0.6667, 0.6667, 0.4358], ["Si", 0.8333, 0.0, 0.4358], ["Si", 0.6667, 0.1667, 0.4358], ["Si", 0.8333, 0.5, 0.4358], ["Si", 0.0, 0.8333, 0.4358], ["Si", 0.0, 0.3333, 0.4358], ["C", 1.0, 0.5, 0.4222], ["C", 0.1667, 0.8333, 0.4222], ["C", 0.0, 0.0, 0.4222], ["C", 0.1667, 0.3333, 0.4222], ["C", 0.3333, 0.6667, 0.4222], ["C", 0.3333, 0.1667, 0.4222], ["C", 0.5, 0.5, 0.4222], ["C", 0.6667, 0.8333, 0.4222], ["C", 0.5, 1.0, 0.4222], ["C", 0.6667, 0.3333, 0.4222], ["C", 0.8333, 0.6667, 0.4222], ["C", 0.8333, 0.1667, 0.4222], ["Si", 1.0, 0.5, 0.3806], ["Si", 0.1667, 0.8333, 0.3806], ["Si", 0.0, 0.0, 0.3806], ["Si", 0.1667, 0.3333, 0.3806], ["Si", 0.3333, 0.6667, 0.3806], ["Si", 0.3333, 0.1667, 0.3806], ["Si", 0.5, 0.5, 0.3806], ["Si", 0.6667, 0.8333, 0.3806], ["Si", 0.5, 1.0, 0.3806], ["Si", 0.6667, 0.3333, 0.3806], ["Si", 0.8333, 0.6667, 0.3806], ["Si", 0.8333, 0.1667, 0.3806], ["C", 0.1667, 0.6667, 0.3667], ["C", 0.3333, 0.0, 0.3667], ["C", 0.1667, 0.1667, 0.3667], ["C", 0.3333, 0.5, 0.3667], ["C", 0.5, 0.8333, 0.3667], ["C", 0.5, 0.3333, 0.3667], ["C", 0.6667, 0.6667, 0.3667], ["C", 0.8333, 0.0, 0.3667], ["C", 0.6667, 0.1667, 0.3667], ["C", 0.8333, 0.5, 0.3667], ["C", 0.0, 0.8333, 0.3667], ["C", 0.0, 0.3333, 0.3667], ["H", 0.1667, 0.6667, 0.3432], ["H", 0.3333, 0.0, 0.3432], ["H", 0.1667, 0.1667, 0.3432], ["H", 0.3333, 0.5, 0.3432], ["H", 0.5, 0.8333, 0.3432], ["H", 0.5, 0.3333, 0.3432], ["H", 0.6667, 0.6667, 0.3432], ["H", 0.8333, 0.0, 0.3432], ["H", 0.6667, 0.1667, 0.3432], ["H", 0.8333, 0.5, 0.3432], ["H", 0.0, 0.8333, 0.3432], ["H", 0.0, 0.3333, 0.3432], ["Si", 0.0017, 0.4998, 0.9985], ["Si", 0.1659, 0.8332, 0.0031], ["Si", 0.9978, 0.9953, 0.9996], ["Si", 0.1638, 0.3298, 0.9984], ["Si", 0.3312, 0.668, 0.9993], ["Si", 0.3293, 0.1617, 0.9987], ["Si", 0.4953, 0.4983, 0.997], ["Si", 0.6643, 0.836, 0.9986], ["Si", 0.4936, 0.9953, 0.9996], ["Si", 0.6664, 0.3292, 0.9981], ["Si", 0.8315, 0.6644, 0.0008], ["Si", 0.8368, 0.1658, 0.9997], ["C", 0.1653, 0.6653, 0.0142], ["C", 0.3324, 0.9999, 0.0147], ["C", 0.1636, 0.1634, 0.0129], ["C", 0.3305, 0.4986, 0.0124], ["C", 0.4979, 0.8322, 0.0136], ["C", 0.4994, 0.3319, 0.0117], ["C", 0.6637, 0.6657, 0.0122], ["C", 0.8335, 0.9985, 0.0133], ["C", 0.6659, 0.1636, 0.0124], ["C", 0.8316, 0.4968, 0.0126], ["C", 0.9966, 0.8309, 0.0147], ["C", 0.0001, 0.3332, 0.0133], ["Si", 0.1666, 0.6659, 0.0555], ["Si", 0.3338, 0.0006, 0.0557], ["Si", 0.1661, 0.1662, 0.0548], ["Si", 0.3329, 0.4997, 0.0544], ["Si", 0.4996, 0.833, 0.0551], ["Si", 0.5001, 0.3334, 0.0542], ["Si", 0.6656, 0.6663, 0.0545], ["Si", 0.8335, 0.9998, 0.0551], ["Si", 0.6665, 0.1663, 0.0547], ["Si", 0.8327, 0.499, 0.0548], ["Si", 0.999, 0.8332, 0.0559], ["Si", 0.0003, 0.3335, 0.0549], ["C", 0.1667, 0.5, 0.069], ["C", 0.3333, 0.8333, 0.069], ["C", 0.1667, 1.0, 0.069], ["C", 0.3333, 0.3333, 0.069], ["C", 0.5, 0.6667, 0.069], ["C", 0.5, 0.1667, 0.069], ["C", 0.6667, 0.5, 0.069], ["C", 0.8333, 0.8333, 0.069], ["C", 0.6667, 1.0, 0.069], ["C", 0.8333, 0.3333, 0.069], ["C", 0.0, 0.6667, 0.069], ["C", 0.0, 0.1667, 0.069], ["Si", 0.1667, 0.5, 0.1106], ["Si", 0.3333, 0.8333, 0.1106], ["Si", 0.1667, 1.0, 0.1106], ["Si", 0.3333, 0.3333, 0.1106], ["Si", 0.5, 0.6667, 0.1106], ["Si", 0.5, 0.1667, 0.1106], ["Si", 0.6667, 0.5, 0.1106], ["Si", 0.8333, 0.8333, 0.1106], ["Si", 0.6667, 1.0, 0.1106], ["Si", 0.8333, 0.3333, 0.1106], ["Si", 0.0, 0.6667, 0.1106], ["Si", 0.0, 0.1667, 0.1106], ["C", 0.1667, 0.6667, 0.1244], ["C", 0.3333, 0.0, 0.1244], ["C", 0.1667, 0.1667, 0.1244], ["C", 0.3333, 0.5, 0.1244], ["C", 0.5, 0.8333, 0.1244], ["C", 0.5, 0.3333, 0.1244], ["C", 0.6667, 0.6667, 0.1244], ["C", 0.8333, 0.0, 0.1244], ["C", 0.6667, 0.1667, 0.1244], ["C", 0.8333, 0.5, 0.1244], ["C", 0.0, 0.8333, 0.1244], ["C", 0.0, 0.3333, 0.1244], ["Si", 0.1667, 0.6667, 0.1659], ["Si", 0.3333, 0.0, 0.1659], ["Si", 0.1667, 0.1667, 0.1659], ["Si", 0.3333, 0.5, 0.1659], ["Si", 0.5, 0.8333, 0.1659], ["Si", 0.5, 0.3333, 0.1659], ["Si", 0.6667, 0.6667, 0.1659], ["Si", 0.8333, 0.0, 0.1659], ["Si", 0.6667, 0.1667, 0.1659], ["Si", 0.8333, 0.5, 0.1659], ["Si", 0.0, 0.8333, 0.1659], ["Si", 0.0, 0.3333, 0.1659], ["C", 1.0, 0.5, 0.1796], ["C", 0.1667, 0.8333, 0.1796], ["C", 0.0, 0.0, 0.1796], ["C", 0.1667, 0.3333, 0.1796], ["C", 0.3333, 0.6667, 0.1796], ["C", 0.3333, 0.1667, 0.1796], ["C", 0.5, 0.5, 0.1796], ["C", 0.6667, 0.8333, 0.1796], ["C", 0.5, 1.0, 0.1796], ["C", 0.6667, 0.3333, 0.1796], ["C", 0.8333, 0.6667, 0.1796], ["C", 0.8333, 0.1667, 0.1796], ["Si", 1.0, 0.5, 0.2211], ["Si", 0.1667, 0.8333, 0.2211], ["Si", 0.0, 0.0, 0.2211], ["Si", 0.1667, 0.3333, 0.2211], ["Si", 0.3333, 0.6667, 0.2211], ["Si", 0.3333, 0.1667, 0.2211], ["Si", 0.5, 0.5, 0.2211], ["Si", 0.6667, 0.8333, 0.2211], ["Si", 0.5, 1.0, 0.2211], ["Si", 0.6667, 0.3333, 0.2211], ["Si", 0.8333, 0.6667, 0.2211], ["Si", 0.8333, 0.1667, 0.2211], ["C", 0.1667, 0.6667, 0.235], ["C", 0.3333, 0.0, 0.235], ["C", 0.1667, 0.1667, 0.235], ["C", 0.3333, 0.5, 0.235], ["C", 0.5, 0.8333, 0.235], ["C", 0.5, 0.3333, 0.235], ["C", 0.6667, 0.6667, 0.235], ["C", 0.8333, 0.0, 0.235], ["C", 0.6667, 0.1667, 0.235], ["C", 0.8333, 0.5, 0.235], ["C", 0.0, 0.8333, 0.235], ["C", 0.0, 0.3333, 0.235], ["H", 0.1667, 0.6667, 0.2585], ["H", 0.3333, 0.0, 0.2585], ["H", 0.1667, 0.1667, 0.2585], ["H", 0.3333, 0.5, 0.2585], ["H", 0.5, 0.8333, 0.2585], ["H", 0.5, 0.3333, 0.2585], ["H", 0.6667, 0.6667, 0.2585], ["H", 0.8333, 0.0, 0.2585], ["H", 0.6667, 0.1667, 0.2585], ["H", 0.8333, 0.5, 0.2585], ["H", 0.0, 0.8333, 0.2585], ["H", 0.0, 0.3333, 0.2585], ["N", 0.0265, 0.7434, 0.9132], ["Y", 0.7013, 0.0731, 0.6686], ["O", 0.8354, 0.5712, 0.777], ["N", 0.9851, 0.9201, 0.7039], ["O", 0.0382, 0.388, 0.6974], ["O", 0.5187, 0.6428, 0.8995], ["O", 0.2381, 0.998, 0.852], ["Y", 0.8635, 0.965, 0.7406], ["N", 0.5028, 0.9965, 0.6423], ["N", 0.6275, 0.0341, 0.85], ["O", 0.8933, 0.5746, 0.7128], ["O", 0.1396, 0.1397, 0.8189], ["O", 0.7345, 0.2619, 0.6943], ["O", 0.2539, 0.642, 0.9009], ["Y", 0.4943, 0.3733, 0.6664], ["Y", 0.4622, 0.1172, 0.8639], ["Y", 0.9969, 0.1453, 0.9301], ["Y", 0.6674, 0.6821, 0.9358], ["Y", 0.3025, 0.5091, 0.9325], ["O", 0.2719, 0.3063, 0.6894], ["O", 0.157, 0.3208, 0.9623], ["O", 0.1582, 0.84, 0.9673], ["Y", 0.0732, 0.4473, 0.8758], ["O", 0.0002, 0.996, 0.6394], ["O", 0.2738, 0.9553, 0.7043], ["Al", 0.7979, 0.1519, 0.8725], ["O", 0.6741, 0.5016, 0.9101], ["Y", 0.3154, 0.7118, 0.7525], ["O", 0.8061, 0.974, 0.7937], ["O", 0.8471, 0.6761, 0.9636], ["O", 0.1651, 0.8489, 0.6391], ["O", 0.5339, 0.3126, 0.8343], ["O", 0.2159, 0.3961, 0.7887], ["O", 0.8755, 0.3415, 0.7932], ["Y", 0.8228, 0.8098, 0.6679], ["Y", 0.8144, 0.7462, 0.8015], ["O", 0.312, 0.1474, 0.7678], ["O", 0.4018, 0.5523, 0.7421], ["Y", 0.4495, 0.0795, 0.7438], ["N", 0.8387, 0.3114, 0.8975], ["Al", 0.5148, 0.6212, 0.7732], ["O", 0.4709, 0.5033, 0.6366], ["O", 0.209, 0.8185, 0.7702], ["O", 0.9667, 0.2002, 0.7489], ["Y", 0.5419, 0.8495, 0.8828], ["Y", 0.8779, 0.3516, 0.735], ["O", 0.7559, 0.701, 0.8493], ["Y", 0.1804, 0.366, 0.7331], ["Y", 0.6954, 0.5326, 0.7375], ["O", 0.5634, 0.4962, 0.7855], ["Y", 0.9996, 0.8289, 0.8703], ["O", 0.6777, 0.7335, 0.7524], ["O", 0.6268, 0.5788, 0.6933], ["O", 0.5041, 0.901, 0.7362], ["O", 0.1566, 0.331, 0.9018], ["Y", 0.5368, 0.7193, 0.7082], ["N", 0.4352, 0.7006, 0.7972], ["O", 0.6809, 0.85, 0.6387], ["Al", 0.2941, 0.5377, 0.8173], ["O", 0.0052, 0.5046, 0.9631], ["Y", 0.1762, 0.9637, 0.8006], ["O", 0.8459, 0.1611, 0.9635], ["O", 0.995, 0.9755, 0.9621], ["Y", 0.9812, 0.2059, 0.8026], ["Y", 0.0315, 0.5868, 0.7955], ["O", 0.8581, 0.1952, 0.6367], ["O", 0.3235, 0.153, 0.9633], ["O", 0.6716, 0.3203, 0.9606], ["Y", 0.2759, 0.812, 0.9309], ["O", 0.6637, 0.3508, 0.639], ["Y", 0.8626, 0.46, 0.669], ["O", 0.0288, 0.022, 0.8935], ["O", 0.7526, 0.0147, 0.903], ["O", 0.3173, 0.6559, 0.6952], ["O", 0.8397, 0.6509, 0.6392], ["O", 0.0287, 0.5004, 0.6373], ["Y", 0.596, 0.9463, 0.8043], ["O", 0.3235, 0.6767, 0.9632], ["Y", 0.4826, 0.3131, 0.9356], ["Y", 0.17, 0.0602, 0.6752], ["O", 0.4059, 0.2654, 0.8898], ["O", 0.5281, 0.0918, 0.789], ["O", 0.0968, 0.5256, 0.7518], ["O", 0.7271, 0.9197, 0.6975], ["O", 0.9657, 0.2255, 0.8521], ["Y", 0.3556, 0.3075, 0.8018], ["O", 0.3236, 0.6654, 0.6367], ["O", 0.639, 0.3087, 0.7465], ["O", 0.3363, 0.1808, 0.6387], ["O", 0.0107, 0.7601, 0.8217], ["N", 0.4886, 0.5001, 0.959], ["Y", 0.32, 0.8341, 0.6671], ["O", 0.1478, 0.5492, 0.8318], ["O", 0.479, 0.9878, 0.9638], ["O", 0.9886, 0.8871, 0.7677], ["Al", 0.0107, 0.8248, 0.9474], ["Y", 0.0609, 0.8019, 0.7306], ["Y", 0.6648, 0.112, 0.9355], ["O", 0.3508, 0.4472, 0.8426], ["Y", 0.1875, 0.1962, 0.8672], ["O", 0.461, 0.98, 0.9039], ["Y", 0.864, 0.4963, 0.9282], ["Y", 0.5658, 0.5022, 0.8674], ["O", 0.6654, 0.847, 0.963], ["Y", 0.6687, 0.3284, 0.7957], ["Y", 0.2003, 0.462, 0.6635]]}, "structure_after_r2scan": {"lattice_angstrom": [[9.228, 5.328, 0.0], [-9.228, 5.328, 0.0], [0.0, 0.0, 45.544]], "sites_fractional": [["Si", 0.0072, 0.5045, 0.6016], ["Si", 0.1668, 0.8385, 0.6045], ["Si", 0.9961, 0.997, 0.6037], ["Si", 0.1662, 0.3317, 0.5919], ["Si", 0.3329, 0.6721, 0.6017], ["Si", 0.3369, 0.1681, 0.6028], ["Si", 0.4962, 0.5016, 0.6016], ["Si", 0.6671, 0.834, 0.6039], ["Si", 0.5001, 0.9982, 0.6058], ["Si", 0.6661, 0.3336, 0.603], ["Si", 0.8343, 0.6605, 0.6031], ["Si", 0.834, 0.1701, 0.6027], ["C", 0.1678, 0.6727, 0.5882], ["C", 0.3346, 0.0016, 0.5894], ["C", 0.1661, 0.1635, 0.5887], ["C", 0.3314, 0.5026, 0.587], ["C", 0.5017, 0.8339, 0.5888], ["C", 0.5003, 0.3357, 0.5885], ["C", 0.6672, 0.6662, 0.5894], ["C", 0.8337, 0.0022, 0.5892], ["C", 0.6655, 0.1668, 0.5893], ["C", 0.8355, 0.4969, 0.5884], ["C", 0.9985, 0.8328, 0.5892], ["C", 0.0003, 0.3344, 0.5871], ["Si", 0.1668, 0.6691, 0.5469], ["Si", 0.3343, 0.0, 0.5476], ["Si", 0.1662, 0.1646, 0.5458], ["Si", 0.3337, 0.5015, 0.5452], ["Si", 0.5005, 0.8342, 0.5473], ["Si", 0.5009, 0.3335, 0.5469], ["Si", 0.6673, 0.6667, 0.5473], ["Si", 0.8324, 0.9994, 0.5473], ["Si", 0.6654, 0.1657, 0.5475], ["Si", 0.8337, 0.4996, 0.5469], ["Si", 0.9994, 0.8328, 0.5474], ["Si", 0.9989, 0.3334, 0.5452], ["C", 0.1667, 0.5, 0.5327], ["C", 0.3333, 0.8333, 0.5327], ["C", 0.1667, 1.0, 0.5327], ["C", 0.3333, 0.3333, 0.5327], ["C", 0.5, 0.6667, 0.5327], ["C", 0.5, 0.1667, 0.5327], ["C", 0.6667, 0.5, 0.5327], ["C", 0.8333, 0.8333, 0.5327], ["C", 0.6667, 1.0, 0.5327], ["C", 0.8333, 0.3333, 0.5327], ["C", 0.0, 0.6667, 0.5327], ["C", 0.0, 0.1667, 0.5327], ["Si", 0.1667, 0.5, 0.4911], ["Si", 0.3333, 0.8333, 0.4911], ["Si", 0.1667, 1.0, 0.4911], ["Si", 0.3333, 0.3333, 0.4911], ["Si", 0.5, 0.6667, 0.4911], ["Si", 0.5, 0.1667, 0.4911], ["Si", 0.6667, 0.5, 0.4911], ["Si", 0.8333, 0.8333, 0.4911], ["Si", 0.6667, 1.0, 0.4911], ["Si", 0.8333, 0.3333, 0.4911], ["Si", 0.0, 0.6667, 0.4911], ["Si", 0.0, 0.1667, 0.4911], ["C", 0.1667, 0.6667, 0.4773], ["C", 0.3333, 0.0, 0.4773], ["C", 0.1667, 0.1667, 0.4773], ["C", 0.3333, 0.5, 0.4773], ["C", 0.5, 0.8333, 0.4773], ["C", 0.5, 0.3333, 0.4773], ["C", 0.6667, 0.6667, 0.4773], ["C", 0.8333, 0.0, 0.4773], ["C", 0.6667, 0.1667, 0.4773], ["C", 0.8333, 0.5, 0.4773], ["C", 0.0, 0.8333, 0.4773], ["C", 0.0, 0.3333, 0.4773], ["Si", 0.1667, 0.6667, 0.4358], ["Si", 0.3333, 0.0, 0.4358], ["Si", 0.1667, 0.1667, 0.4358], ["Si", 0.3333, 0.5, 0.4358], ["Si", 0.5, 0.8333, 0.4358], ["Si", 0.5, 0.3333, 0.4358], ["Si", 0.6667, 0.6667, 0.4358], ["Si", 0.8333, 0.0, 0.4358], ["Si", 0.6667, 0.1667, 0.4358], ["Si", 0.8333, 0.5, 0.4358], ["Si", 0.0, 0.8333, 0.4358], ["Si", 0.0, 0.3333, 0.4358], ["C", 1.0, 0.5, 0.4222], ["C", 0.1667, 0.8333, 0.4222], ["C", 0.0, 0.0, 0.4222], ["C", 0.1667, 0.3333, 0.4222], ["C", 0.3333, 0.6667, 0.4222], ["C", 0.3333, 0.1667, 0.4222], ["C", 0.5, 0.5, 0.4222], ["C", 0.6667, 0.8333, 0.4222], ["C", 0.5, 1.0, 0.4222], ["C", 0.6667, 0.3333, 0.4222], ["C", 0.8333, 0.6667, 0.4222], ["C", 0.8333, 0.1667, 0.4222], ["Si", 1.0, 0.5, 0.3806], ["Si", 0.1667, 0.8333, 0.3806], ["Si", 0.0, 0.0, 0.3806], ["Si", 0.1667, 0.3333, 0.3806], ["Si", 0.3333, 0.6667, 0.3806], ["Si", 0.3333, 0.1667, 0.3806], ["Si", 0.5, 0.5, 0.3806], ["Si", 0.6667, 0.8333, 0.3806], ["Si", 0.5, 1.0, 0.3806], ["Si", 0.6667, 0.3333, 0.3806], ["Si", 0.8333, 0.6667, 0.3806], ["Si", 0.8333, 0.1667, 0.3806], ["C", 0.1667, 0.6667, 0.3667], ["C", 0.3333, 0.0, 0.3667], ["C", 0.1667, 0.1667, 0.3667], ["C", 0.3333, 0.5, 0.3667], ["C", 0.5, 0.8333, 0.3667], ["C", 0.5, 0.3333, 0.3667], ["C", 0.6667, 0.6667, 0.3667], ["C", 0.8333, 0.0, 0.3667], ["C", 0.6667, 0.1667, 0.3667], ["C", 0.8333, 0.5, 0.3667], ["C", 0.0, 0.8333, 0.3667], ["C", 0.0, 0.3333, 0.3667], ["H", 0.1667, 0.6667, 0.3432], ["H", 0.3333, 0.0, 0.3432], ["H", 0.1667, 0.1667, 0.3432], ["H", 0.3333, 0.5, 0.3432], ["H", 0.5, 0.8333, 0.3432], ["H", 0.5, 0.3333, 0.3432], ["H", 0.6667, 0.6667, 0.3432], ["H", 0.8333, 0.0, 0.3432], ["H", 0.6667, 0.1667, 0.3432], ["H", 0.8333, 0.5, 0.3432], ["H", 0.0, 0.8333, 0.3432], ["H", 0.0, 0.3333, 0.3432], ["Si", 0.0022, 0.5004, 0.9987], ["Si", 0.1669, 0.8336, 0.0031], ["Si", 0.9988, 0.9961, 0.9998], ["Si", 0.1646, 0.3305, 0.9987], ["Si", 0.3319, 0.6686, 0.9996], ["Si", 0.3302, 0.1625, 0.9988], ["Si", 0.4969, 0.4996, 0.9972], ["Si", 0.6655, 0.8366, 0.9987], ["Si", 0.495, 0.996, 0.9996], ["Si", 0.6678, 0.3297, 0.9983], ["Si", 0.833, 0.6653, 0.001], ["Si", 0.8379, 0.1659, 0.9997], ["C", 0.166, 0.6659, 0.0143], ["C", 0.3334, 0.0004, 0.0146], ["C", 0.1647, 0.1642, 0.0129], ["C", 0.3313, 0.4992, 0.0124], ["C", 0.499, 0.8326, 0.0136], ["C", 0.5004, 0.3324, 0.0117], ["C", 0.6652, 0.6667, 0.0123], ["C", 0.8344, 0.9989, 0.0134], ["C", 0.6671, 0.164, 0.0123], ["C", 0.8323, 0.4975, 0.0127], ["C", 0.998, 0.8317, 0.0147], ["C", 0.0008, 0.3336, 0.0133], ["Si", 0.1666, 0.6659, 0.0554], ["Si", 0.3339, 0.0005, 0.0555], ["Si", 0.1661, 0.1662, 0.0548], ["Si", 0.3329, 0.4997, 0.0545], ["Si", 0.4997, 0.833, 0.055], ["Si", 0.5003, 0.3334, 0.0542], ["Si", 0.6658, 0.6664, 0.0545], ["Si", 0.8337, 0.9997, 0.055], ["Si", 0.6667, 0.1662, 0.0546], ["Si", 0.8327, 0.499, 0.0548], ["Si", 0.9992, 0.8333, 0.0558], ["Si", 0.0004, 0.3335, 0.0548], ["C", 0.1667, 0.5, 0.069], ["C", 0.3333, 0.8333, 0.069], ["C", 0.1667, 1.0, 0.069], ["C", 0.3333, 0.3333, 0.069], ["C", 0.5, 0.6667, 0.069], ["C", 0.5, 0.1667, 0.069], ["C", 0.6667, 0.5, 0.069], ["C", 0.8333, 0.8333, 0.069], ["C", 0.6667, 1.0, 0.069], ["C", 0.8333, 0.3333, 0.069], ["C", 0.0, 0.6667, 0.069], ["C", 0.0, 0.1667, 0.069], ["Si", 0.1667, 0.5, 0.1106], ["Si", 0.3333, 0.8333, 0.1106], ["Si", 0.1667, 1.0, 0.1106], ["Si", 0.3333, 0.3333, 0.1106], ["Si", 0.5, 0.6667, 0.1106], ["Si", 0.5, 0.1667, 0.1106], ["Si", 0.6667, 0.5, 0.1106], ["Si", 0.8333, 0.8333, 0.1106], ["Si", 0.6667, 1.0, 0.1106], ["Si", 0.8333, 0.3333, 0.1106], ["Si", 0.0, 0.6667, 0.1106], ["Si", 0.0, 0.1667, 0.1106], ["C", 0.1667, 0.6667, 0.1244], ["C", 0.3333, 0.0, 0.1244], ["C", 0.1667, 0.1667, 0.1244], ["C", 0.3333, 0.5, 0.1244], ["C", 0.5, 0.8333, 0.1244], ["C", 0.5, 0.3333, 0.1244], ["C", 0.6667, 0.6667, 0.1244], ["C", 0.8333, 0.0, 0.1244], ["C", 0.6667, 0.1667, 0.1244], ["C", 0.8333, 0.5, 0.1244], ["C", 0.0, 0.8333, 0.1244], ["C", 0.0, 0.3333, 0.1244], ["Si", 0.1667, 0.6667, 0.1659], ["Si", 0.3333, 0.0, 0.1659], ["Si", 0.1667, 0.1667, 0.1659], ["Si", 0.3333, 0.5, 0.1659], ["Si", 0.5, 0.8333, 0.1659], ["Si", 0.5, 0.3333, 0.1659], ["Si", 0.6667, 0.6667, 0.1659], ["Si", 0.8333, 0.0, 0.1659], ["Si", 0.6667, 0.1667, 0.1659], ["Si", 0.8333, 0.5, 0.1659], ["Si", 0.0, 0.8333, 0.1659], ["Si", 0.0, 0.3333, 0.1659], ["C", 1.0, 0.5, 0.1796], ["C", 0.1667, 0.8333, 0.1796], ["C", 0.0, 0.0, 0.1796], ["C", 0.1667, 0.3333, 0.1796], ["C", 0.3333, 0.6667, 0.1796], ["C", 0.3333, 0.1667, 0.1796], ["C", 0.5, 0.5, 0.1796], ["C", 0.6667, 0.8333, 0.1796], ["C", 0.5, 1.0, 0.1796], ["C", 0.6667, 0.3333, 0.1796], ["C", 0.8333, 0.6667, 0.1796], ["C", 0.8333, 0.1667, 0.1796], ["Si", 1.0, 0.5, 0.2211], ["Si", 0.1667, 0.8333, 0.2211], ["Si", 0.0, 0.0, 0.2211], ["Si", 0.1667, 0.3333, 0.2211], ["Si", 0.3333, 0.6667, 0.2211], ["Si", 0.3333, 0.1667, 0.2211], ["Si", 0.5, 0.5, 0.2211], ["Si", 0.6667, 0.8333, 0.2211], ["Si", 0.5, 1.0, 0.2211], ["Si", 0.6667, 0.3333, 0.2211], ["Si", 0.8333, 0.6667, 0.2211], ["Si", 0.8333, 0.1667, 0.2211], ["C", 0.1667, 0.6667, 0.235], ["C", 0.3333, 0.0, 0.235], ["C", 0.1667, 0.1667, 0.235], ["C", 0.3333, 0.5, 0.235], ["C", 0.5, 0.8333, 0.235], ["C", 0.5, 0.3333, 0.235], ["C", 0.6667, 0.6667, 0.235], ["C", 0.8333, 0.0, 0.235], ["C", 0.6667, 0.1667, 0.235], ["C", 0.8333, 0.5, 0.235], ["C", 0.0, 0.8333, 0.235], ["C", 0.0, 0.3333, 0.235], ["H", 0.1667, 0.6667, 0.2585], ["H", 0.3333, 0.0, 0.2585], ["H", 0.1667, 0.1667, 0.2585], ["H", 0.3333, 0.5, 0.2585], ["H", 0.5, 0.8333, 0.2585], ["H", 0.5, 0.3333, 0.2585], ["H", 0.6667, 0.6667, 0.2585], ["H", 0.8333, 0.0, 0.2585], ["H", 0.6667, 0.1667, 0.2585], ["H", 0.8333, 0.5, 0.2585], ["H", 0.0, 0.8333, 0.2585], ["H", 0.0, 0.3333, 0.2585], ["N", 0.0269, 0.7485, 0.9133], ["Y", 0.6961, 0.0477, 0.6689], ["O", 0.8911, 0.6257, 0.7683], ["N", 0.9919, 0.9032, 0.7041], ["O", 0.0205, 0.3707, 0.6944], ["O", 0.527, 0.654, 0.8988], ["O", 0.2476, 0.007, 0.853], ["Y", 0.884, 0.9709, 0.7389], ["N", 0.5002, 0.9856, 0.6428], ["N", 0.6354, 0.0521, 0.8474], ["O", 0.8937, 0.5518, 0.7102], ["O", 0.1664, 0.1545, 0.8172], ["O", 0.7025, 0.2183, 0.699], ["O", 0.2486, 0.6391, 0.9022], ["Y", 0.4949, 0.3677, 0.6658], ["Y", 0.4696, 0.1263, 0.8658], ["Y", 0.0032, 0.1487, 0.93], ["Y", 0.6718, 0.6856, 0.9356], ["Y", 0.3049, 0.5106, 0.9329], ["O", 0.2719, 0.3023, 0.6887], ["O", 0.1596, 0.3228, 0.9624], ["O", 0.1596, 0.84, 0.9673], ["Y", 0.0827, 0.4535, 0.8749], ["O", 0.9999, 0.9955, 0.6398], ["O", 0.2931, 0.9782, 0.7042], ["Al", 0.8076, 0.1632, 0.8709], ["O", 0.6782, 0.5055, 0.9103], ["Y", 0.3385, 0.7281, 0.7516], ["O", 0.84, 0.9777, 0.796], ["O", 0.849, 0.6779, 0.9639], ["O", 0.1701, 0.8485, 0.6406], ["O", 0.5533, 0.3165, 0.8346], ["O", 0.2388, 0.4052, 0.7874], ["O", 0.8872, 0.3503, 0.7907], ["Y", 0.8331, 0.8005, 0.6678], ["Y", 0.8377, 0.7573, 0.8], ["O", 0.4052, 0.1523, 0.7801], ["O", 0.4221, 0.5628, 0.7413], ["Y", 0.5067, 0.0949, 0.7324], ["N", 0.8462, 0.3189, 0.8965], ["Al", 0.5358, 0.6307, 0.7721], ["O", 0.4616, 0.4962, 0.6368], ["O", 0.2218, 0.8137, 0.7726], ["O", 0.9901, 0.2104, 0.7483], ["Y", 0.5558, 0.8599, 0.8817], ["Y", 0.8873, 0.3551, 0.7367], ["O", 0.7674, 0.7153, 0.8491], ["Y", 0.1943, 0.3898, 0.7292], ["Y", 0.7121, 0.5403, 0.737], ["O", 0.5938, 0.5155, 0.7856], ["Y", 0.0064, 0.8354, 0.8703], ["O", 0.6966, 0.749, 0.7524], ["O", 0.6322, 0.5679, 0.6927], ["O", 0.4762, 0.8777, 0.7162], ["O", 0.1621, 0.3347, 0.9015], ["Y", 0.5362, 0.7046, 0.703], ["N", 0.4532, 0.7066, 0.7963], ["O", 0.6802, 0.8414, 0.6397], ["Al", 0.3099, 0.5433, 0.816], ["O", 0.0057, 0.5052, 0.9633], ["Y", 0.1984, 0.9712, 0.8013], ["O", 0.8485, 0.1611, 0.9635], ["O", 0.9969, 0.9774, 0.9623], ["Y", 0.0066, 0.2175, 0.8003], ["Y", 0.0456, 0.5935, 0.7947], ["O", 0.8511, 0.1965, 0.6381], ["O", 0.3267, 0.1564, 0.9632], ["O", 0.674, 0.321, 0.9607], ["Y", 0.2818, 0.8151, 0.9316], ["O", 0.6609, 0.3416, 0.6393], ["Y", 0.857, 0.4228, 0.6694], ["O", 0.0366, 0.0294, 0.893], ["O", 0.7605, 0.025, 0.9013], ["O", 0.2992, 0.6074, 0.6947], ["O", 0.8371, 0.6425, 0.6385], ["O", 0.0278, 0.4961, 0.6371], ["Y", 0.6294, 0.9384, 0.8052], ["O", 0.3251, 0.6774, 0.9635], ["Y", 0.4869, 0.3169, 0.936], ["Y", 0.1743, 0.0535, 0.6752], ["O", 0.4118, 0.274, 0.8898], ["O", 0.6085, 0.0609, 0.7715], ["O", 0.1187, 0.5402, 0.7498], ["O", 0.7391, 0.9075, 0.6978], ["O", 0.9753, 0.2305, 0.8506], ["Y", 0.387, 0.324, 0.8025], ["O", 0.3221, 0.6614, 0.6372], ["O", 0.6619, 0.3254, 0.7486], ["O", 0.3345, 0.1793, 0.6385], ["O", 0.0244, 0.7625, 0.8224], ["N", 0.4933, 0.5035, 0.9591], ["Y", 0.3242, 0.8282, 0.6696], ["O", 0.1638, 0.5533, 0.831], ["O", 0.4834, 0.9899, 0.9637], ["O", 0.0261, 0.9176, 0.7675], ["Al", 0.0127, 0.8271, 0.9478], ["Y", 0.0649, 0.7909, 0.7334], ["Y", 0.6696, 0.1149, 0.9357], ["O", 0.3694, 0.456, 0.8419], ["Y", 0.1947, 0.202, 0.8663], ["O", 0.4692, 0.9811, 0.9037], ["Y", 0.8706, 0.5013, 0.9278], ["Y", 0.5807, 0.5114, 0.8671], ["O", 0.6678, 0.8475, 0.963], ["Y", 0.6512, 0.2659, 0.7951], ["Y", 0.195, 0.4508, 0.6612]]}, "definitions": "The barrier for holes is the channel's valence edge less the insulator's, and that for electrons is the insulator's conduction edge less the channel's. By our own rule, the glass's valence edge passes over one filled level for every 20 anions, which in oxides usually puts it 0.2 to 0.7 eV under the highest, and with nitrogen can put it further. Its conduction edge passes over up to as many empty levels that are spread over fewer than ten atoms.", "run_times": ["r²SCAN and HSE06 on the channel's crystal (8 atoms): 8 s on 16 vCPUs (Intel Xeon).", "melt, quench and vibrations of the glass with PET-MAD, 6 runs (102 atoms): 2,428 to 3,088 s each on 4 vCPUs (AMD EPYC).", "r²SCAN relaxation of the glass in the DFT code, 6 runs (102 atoms): 143 to 915 s each on 16 vCPUs (AMD EPYC, Intel Xeon).", "levels of the glass in the DFT code, once with HSE06 and twice with dielectric-dependent PBE0, 6 runs (102 atoms): 200 to 409 s each on 16 vCPUs (AMD EPYC, Intel Xeon).", "melt and quench of the insulator on the channel with PET-MAD, 10 runs (274 atoms): 835 to 1,970 s each on 16 vCPUs (AMD EPYC, Intel Xeon).", "r²SCAN relaxation of the stack in the DFT code, 10 runs (370 atoms): 200 to 392 s each on 16 vCPUs (AMD EPYC, Intel Xeon)."]}